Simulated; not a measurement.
{"material": "amorphous SiO₂/largely crystalline HfO₂ with an oxide layer of 75% Ta and 25% V", "family": "dipole layers between amorphous silica and largely crystalline hafnia", "design": {"dopant": "Ta", "codopant": "V", "share": 25}, "added_cations_1e14_per_cm2": {"Ta": 5.44, "V": 1.81}, "method": "Learned potentials made this structure. NEP89 quenched the two films, and PET-MAD relaxed them, and then, with every mass set to 25 u, melted the middle of the stack at 5000 K, held it at 3200 K for 4.5 ps, cooled it to 1400 K in 9 ps and then to 100 K, and relaxed it. r²SCAN at 500 eV (PAW, Γ point, dipole correction) then relaxed it for up to 12 steps, towards 0.12 eV/Å. Atoms tagged 0 stayed where the potentials put them, and those tagged 2 moved as one body. The undoped stacks' and crystalline oxides' values were calculated beforehand in the DFT code, with the same PAW files. A threshold shift is the vacuum step of a blank, which is the same stack with a layer of HfO₂, less this stack's.", "check_against_measurements": "This method missed its check: for six elements, differences between mean shifts were 0.32 V off, where 0.25 was allowed and predicting no change gives 0.44. That supports a large change's direction, and not its size. The other quantities are unchecked. No measured shift was compared for V.", "limits": "There is no silicon channel, gate metal or fixed charge, and the layer was put at the interface by hand. The potentials have no explicit long-range electrostatics. PET-MAD's energies favour large dipoles more than r²SCAN's do, so it probably exaggerates differences between layers. The slab's free faces can set its gap. The melt's height is fixed by an assumed volume for each oxide, which the added thickness mostly repeats.", "note": "This is one small glass. Its step scatters from glass to glass by 0.6 to 1.2 V, depending on the layer, so only the mean of many is a prediction. A state's shares are as the DFT code divides it among the atoms, and another division would give other shares.", "zero_of_the_shifts": "The blank only adds HfO₂ to HfO₂, which should shift nothing, yet its vacuum step lies 0.26 ± 0.05 V from that of the stack with no layer, for an unknown cause. So the zero of these shifts is unsure by about that much, and those from the blank were mostly more negative than the measured ones. This layer's mean shift is negative from the blank and positive from the stack with no layer, so the calculation doesn't show which way it moves a threshold.", "threshold_shift_of_all_cells_V": {"mean": -0.199, "standard_error": 0.051, "cells": 126, "mean_from_the_stack_with_no_layer": 0.058}, "r2SCAN": {"vacuum_step_hafnia_less_silica_eV": -0.429, "slab_gap_eV": 1.913, "highest_filled_state_shares": {"O": 0.94, "Si": 0.0, "Hf": 0.05, "Ta": 0.01, "V": 0.0}, "lowest_empty_state_shares": {"O": 0.27, "Si": 0.03, "Hf": 0.0, "Ta": 0.0, "V": 0.7}, "threshold_shift_V": -0.94, "largest_force_left_eV_per_angstrom": 0.104, "dopants": {"Ta": {"effective_coordination_number": 4.7, "oxygen_bond_angstrom": 1.934, "share_of_its_oxygens_on_Si": 0.42, "share_of_its_oxygens_on_Hf": 0.31}, "V": {"effective_coordination_number": 3.85, "oxygen_bond_angstrom": 1.696, "share_of_its_oxygens_on_Si": 0.5, "share_of_its_oxygens_on_Hf": 0.25}}, "Si_O_Si_bridges": 40, "oxygens_on_one_Si": 16, "O_O_bonds": 0}, "structure_from_the_learned_potentials": {"cell_angstrom": [10.5, 10.5, 30.0], "elements": "O O Si O O O O Si Si O O Si O O O Si O O Si Si Si O O Si O O O Si O O Si Si O O O O O Si Si O O O Si Si O O Si O O Si O O O O O O O O O Si O Si Si O O O O Si Si O O Si Hf O O O Hf Hf O O O Hf O Hf O Hf Hf O O Hf Hf O O O O Hf O O O O Hf Hf O Hf Hf O O O O O O O O O Hf Hf Hf Hf O O O O O Hf O O Hf O O O O Hf O O O Hf Hf O O O Hf O O O Ta O O O O V O O Ta O Ta O O O O Ta O O O O O O O Ta O V O Ta", "tags": "1000101110101100011011011111001100111011010100010001010111100101000010001122121211112122222221222112121221121122111212221221111111121222112212211111111111111111111111111111", "positions_angstrom": [[10.215, 3.582, 10.364], [0.514, 7.755, 8.137], [7.578, 5.099, 6.175], [5.448, 2.96, 7.529], [9.912, 1.207, 11.386], [6.96, 9.418, 5.958], [2.652, 6.772, 19.034], [9.277, 4.874, 10.759], [2.581, 0.591, 9.54], [1.35, 4.02, 5.591], [3.411, 1.294, 13.554], [0.034, 3.964, 6.575], [1.268, 1.558, 9.523], [5.813, 7.944, 12.379], [3.249, 5.728, 5.821], [6.077, 6.374, 8.429], [7.47, 6.648, 5.601], [9.705, 6.066, 9.739], [0.474, 2.23, 10.781], [3.808, 7.034, 6.585], [6.496, 3.44, 10.43], [7.659, 4.57, 10.702], [5.039, 7.69, 5.756], [8.716, 0.33, 11.95], [10.282, 10.064, 15.514], [5.657, 0.003, 12.579], [1.596, 2.333, 11.964], [3.594, 5.512, 13.622], [6.71, 7.757, 7.862], [0.316, 5.029, 7.767], [7.852, 0.834, 9.31], [2.304, 0.931, 12.451], [4.504, 6.445, 7.959], [2.979, 3.756, 7.662], [7.939, 1.341, 13.005], [2.93, 0.255, 11.089], [9.704, 5.232, 12.294], [4.164, 3.02, 8.486], [5.616, 9.104, 13.481], [7.796, 10.447, 10.66], [4.05, 3.232, 5.338], [1.819, 6.108, 9.804], [5.555, 2.891, 5.923], [2.079, 5.364, 18.389], [9.461, 0.794, 8.769], [3.743, 1.508, 8.895], [9.966, 0.881, 7.24], [0.787, 7.482, 11.888], [0.534, 10.145, 6.927], [2.902, 4.169, 6.071], [2.411, 9.718, 8.666], [5.901, 6.488, 10.086], [6.595, 4.036, 5.411], [2.248, 5.709, 12.603], [0.008, 2.388, 6.963], [7.404, 2.344, 9.663], [5.703, 1.935, 14.515], [4.798, 5.576, 12.498], [3.572, 7.429, 11.123], [0.559, 6.25, 8.778], [9.084, 4.483, 6.01], [5.067, 6.836, 11.457], [1.488, 8.949, 7.581], [5.018, 3.76, 9.736], [8.576, 0.774, 6.43], [6.12, 1.372, 5.748], [6.996, 5.216, 7.71], [7.029, 0.372, 6.684], [2.095, 6.775, 11.28], [2.605, 8.134, 6.695], [6.599, 0.377, 8.308], [6.583, 7.89, 6.238], [10.128, 1.268, 16.667], [5.516, 8.889, 20.811], [6.571, 5.503, 24.654], [1.652, 0.255, 22.848], [4.382, 3.815, 20.572], [2.763, 9.002, 23.13], [1.468, 7.813, 14.354], [9.429, 3.754, 22.649], [5.78, 7.13, 19.011], [1.964, 1.963, 19.073], [8.726, 0.82, 18.717], [9.856, 3.869, 20.707], [4.128, 2.005, 24.618], [2.121, 9.008, 18.663], [0.176, 0.252, 24.235], [4.182, 0.256, 22.654], [9.377, 2.005, 24.609], [2.766, 2.005, 23.138], [8.013, 5.502, 23.126], [9.376, 5.508, 24.605], [6.572, 8.998, 24.654], [3.042, 2.015, 20.913], [1.32, 2.003, 24.662], [5.427, 0.25, 24.239], [4.179, 3.752, 22.654], [0.753, 0.328, 18.391], [9.538, 7.415, 14.133], [6.898, 3.751, 22.847], [4.239, 7.118, 20.508], [5.426, 7.25, 24.232], [0.37, 8.849, 19.982], [5.427, 3.751, 24.24], [8.014, 2.002, 23.131], [8.258, 5.327, 20.997], [3.157, 5.467, 21.155], [1.649, 3.753, 22.848], [8.102, 0.68, 16.102], [8.356, 7.208, 19.284], [9.426, 7.252, 22.642], [6.899, 0.252, 22.844], [0.344, 5.548, 20.79], [3.237, 0.332, 18.923], [7.078, 2.016, 19.467], [0.174, 3.753, 24.237], [6.95, 8.791, 19.374], [2.763, 5.505, 23.132], [1.318, 5.506, 24.656], [9.43, 0.257, 22.647], [7.292, 8.943, 17.342], [4.177, 7.25, 22.648], [6.571, 1.999, 24.658], [4.511, 0.206, 20.535], [8.35, 2.021, 21.019], [0.407, 2.079, 20.388], [9.803, 0.25, 20.233], [5.549, 2.021, 20.837], [3.31, 2.304, 16.358], [2.518, 5.033, 16.861], [3.025, 8.921, 20.732], [0.174, 7.252, 24.229], [8.393, 9.215, 20.878], [1.646, 7.253, 22.837], [4.129, 9.001, 24.604], [8.013, 9.002, 23.124], [7.022, 5.529, 19.305], [8.746, 3.703, 18.992], [6.897, 7.252, 22.837], [1.32, 9.0, 24.654], [9.813, 7.236, 20.593], [9.378, 9.004, 24.599], [4.127, 5.506, 24.609], [0.42, 5.436, 18.229], [1.93, 3.602, 15.67], [3.86, 8.485, 17.395], [0.544, 4.951, 14.965], [9.032, 2.987, 16.346], [9.176, 9.545, 12.744], [6.225, 1.578, 13.01], [2.552, 10.186, 15.836], [1.277, 10.356, 13.077], [0.109, 9.169, 13.98], [7.936, 5.47, 17.315], [9.437, 4.458, 17.356], [3.727, 6.626, 14.785], [1.456, 8.115, 16.978], [5.963, 2.861, 11.869], [3.186, 4.092, 14.294], [3.909, 0.843, 15.367], [0.84, 2.132, 15.214], [0.823, 2.893, 17.57], [5.571, 5.461, 20.785], [5.396, 0.245, 16.427], [6.149, 0.232, 19.198], [6.012, 3.709, 18.996], [6.864, 9.184, 14.53], [2.968, 8.192, 15.809], [2.738, 3.985, 19.146], [6.95, 10.007, 16.109], [4.281, 9.23, 14.394], [0.271, 6.222, 13.535]]}, "structure_after_r2SCAN": {"cell_angstrom": [10.5, 10.5, 30.0], "elements": "O O Si O O O O Si Si O O Si O O O Si O O Si Si Si O O Si O O O Si O O Si Si O O O O O Si Si O O O Si Si O O Si O O Si O O O O O O O O O Si O Si Si O O O O Si Si O O Si Hf O O O Hf Hf O O O Hf O Hf O Hf Hf O O Hf Hf O O O O Hf O O O O Hf Hf O Hf Hf O O O O O O O O O Hf Hf Hf Hf O O O O O Hf O O Hf O O O O Hf O O O Hf Hf O O O Hf O O O Ta O O O O V O O Ta O Ta O O O O Ta O O O O O O O Ta O V O Ta", "tags": "1000101110101100011011011111001100111011010100010001010111100101000010001122121211112122222221222112121221121122111212221221111111121222112212211111111111111111111111111111", "positions_angstrom": [[10.261, 3.528, 10.345], [0.514, 7.755, 8.137], [7.578, 5.099, 6.175], [5.448, 2.96, 7.529], [9.986, 1.149, 11.387], [6.96, 9.418, 5.958], [3.127, 6.556, 18.741], [9.327, 4.816, 10.76], [2.609, 0.575, 9.536], [1.35, 4.02, 5.591], [3.562, 1.174, 13.514], [0.034, 3.964, 6.575], [1.291, 1.524, 9.519], [5.909, 7.827, 12.234], [3.249, 5.728, 5.821], [6.077, 6.374, 8.429], [7.47, 6.648, 5.601], [9.728, 6.035, 9.759], [0.53, 2.19, 10.794], [3.808, 7.034, 6.585], [6.519, 3.422, 10.43], [7.708, 4.53, 10.718], [5.039, 7.69, 5.756], [8.8, 0.241, 11.909], [10.523, 9.796, 15.34], [5.75, -0.067, 12.446], [1.675, 2.27, 11.962], [3.699, 5.318, 13.429], [6.71, 7.757, 7.862], [0.316, 5.029, 7.767], [7.861, 0.82, 9.304], [2.416, 0.874, 12.427], [4.504, 6.445, 7.959], [2.979, 3.756, 7.662], [8.015, 1.232, 12.966], [3.034, 0.232, 11.052], [9.817, 5.107, 12.291], [4.164, 3.02, 8.486], [5.752, 9.01, 13.294], [7.852, 10.402, 10.63], [4.05, 3.232, 5.338], [1.833, 6.093, 9.776], [5.555, 2.891, 5.923], [2.486, 5.166, 18.158], [9.461, 0.794, 8.769], [3.743, 1.508, 8.895], [9.966, 0.881, 7.24], [0.838, 7.449, 11.895], [0.534, 10.145, 6.927], [2.902, 4.169, 6.071], [2.411, 9.718, 8.666], [5.953, 6.414, 10.04], [6.595, 4.036, 5.411], [2.29, 5.57, 12.507], [0.008, 2.388, 6.963], [7.419, 2.328, 9.652], [5.838, 1.828, 14.475], [4.865, 5.41, 12.289], [3.601, 7.364, 11.11], [0.559, 6.25, 8.778], [9.084, 4.483, 6.01], [5.094, 6.745, 11.372], [1.488, 8.949, 7.581], [5.034, 3.742, 9.739], [8.576, 0.774, 6.43], [6.12, 1.372, 5.748], [6.996, 5.216, 7.71], [7.029, 0.372, 6.684], [2.118, 6.719, 11.264], [2.605, 8.134, 6.695], [6.599, 0.377, 8.308], [6.583, 7.89, 6.238], [10.414, 1.018, 16.472], [6.129, 8.684, 20.384], [7.245, 5.283, 24.205], [2.326, 0.035, 22.399], [5.011, 3.609, 20.127], [3.437, 8.782, 22.681], [1.58, 7.549, 14.272], [10.102, 3.533, 22.2], [6.372, 6.909, 18.59], [2.564, 1.747, 18.681], [9.335, 0.642, 18.287], [10.515, 3.706, 20.226], [4.802, 1.785, 24.169], [2.612, 8.84, 18.461], [0.85, 0.031, 23.786], [4.856, 0.035, 22.205], [10.051, 1.784, 24.16], [3.44, 1.784, 22.69], [8.686, 5.282, 22.677], [10.049, 5.287, 24.156], [7.246, 8.778, 24.206], [3.704, 1.795, 20.451], [1.993, 1.783, 24.213], [6.101, 0.029, 23.79], [4.853, 3.532, 22.206], [1.306, 0.112, 18.133], [9.625, 7.232, 14.065], [7.572, 3.53, 22.398], [4.878, 6.898, 20.074], [6.1, 7.03, 23.783], [0.961, 8.646, 19.743], [6.1, 3.531, 23.791], [8.688, 1.782, 22.683], [8.963, 5.179, 20.558], [3.843, 5.237, 20.705], [2.323, 3.533, 22.4], [8.362, 0.505, 15.785], [8.958, 7.001, 18.866], [10.1, 7.031, 22.194], [7.573, 0.031, 22.396], [1.052, 5.317, 20.616], [3.823, 0.101, 18.535], [7.684, 1.855, 19.031], [0.848, 3.532, 23.789], [7.57, 8.561, 18.986], [3.436, 5.284, 22.683], [1.992, 5.285, 24.207], [10.104, 0.036, 22.198], [7.817, 8.672, 16.933], [4.851, 7.03, 22.199], [7.245, 1.779, 24.209], [5.168, 0.016, 20.096], [8.984, 1.748, 20.57], [1.032, 1.891, 20.022], [10.387, 0.078, 19.912], [6.206, 1.817, 20.416], [3.564, 2.044, 16.354], [2.77, 4.86, 16.58], [3.651, 8.708, 20.345], [0.848, 7.032, 23.781], [8.976, 9.045, 20.451], [2.319, 7.033, 22.389], [4.803, 8.78, 24.156], [8.686, 8.781, 22.675], [7.642, 5.306, 18.894], [9.204, 3.552, 18.623], [7.57, 7.032, 22.388], [1.994, 8.779, 24.206], [10.465, 6.916, 20.163], [10.052, 8.783, 24.151], [4.801, 5.285, 24.161], [0.8, 5.167, 18.174], [2.255, 3.269, 15.546], [4.283, 8.197, 17.086], [0.55, 4.752, 15.089], [9.343, 2.713, 16.115], [9.295, 9.429, 12.637], [6.31, 1.498, 12.954], [2.763, 9.95, 15.759], [1.436, 10.221, 12.982], [0.284, 8.956, 13.77], [8.451, 5.297, 16.862], [9.93, 4.278, 16.868], [3.926, 6.431, 14.554], [1.792, 7.835, 16.864], [6.014, 2.814, 11.861], [3.338, 3.89, 14.078], [4.135, 0.552, 15.265], [1.148, 1.901, 14.939], [1.159, 2.708, 17.283], [6.246, 5.245, 20.386], [5.658, -0.045, 16.214], [6.789, 0.03, 18.748], [6.527, 3.511, 18.56], [7.036, 9.034, 14.275], [3.213, 7.941, 15.645], [3.219, 3.775, 18.791], [7.262, 9.797, 15.86], [4.413, 9.098, 14.198], [0.363, 6.02, 13.598]]}, "run_times": ["melt and quench of 2 cells with the learned potential PET-MAD, 64 runs (172 atoms): 2,149 to 5,078 s each on 4 vCPUs (AMD EPYC, Intel Xeon).", "r²SCAN relaxation, 128 runs (172 atoms): 144 to 738 s each on 16 vCPUs (AMD EPYC, Intel Xeon).", "HSE06 single point, 4 runs (172 atoms): 580 to 1,245 s each on 16 vCPUs (AMD EPYC, Intel Xeon)."]}